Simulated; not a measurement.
{"formula": "RhBr3", "space_group": "C2/m", "property": "spin–orbit splittings at the band edges", "method": {"name": "r²SCAN with spin–orbit coupling", "program": "dft", "known_error": "In our tests on 11 semiconductors with no atom heavier than tellurium, r²SCAN's split-off energies were typically 5% under the measured ones (in Carrier and Wei, arXiv:cond-mat/0403409), while its gaps are usually too narrow, and its spin splittings have had only one test against measurement (Sakano et al., arXiv:1205.3005)."}, "notes": ["The bands, and so the gap, were made self-consistent with spin–orbit coupling, with no atom moved.", "The crystal has an inversion, which with time reversal keeps every level twofold, so no band's spins are split.", "Coordinates of k are in the reciprocal axes of the conventional cell.", "The remaining notes are on the crystal's structure and ground state.", "In our tests on compounds of Rh, Ir, Pd, Pt or Au with oxygen or a halogen, the gap in r²SCAN+rVV10 was typically 30 to 50% narrower than HSE06's, which may itself be too wide."], "structure": {"cell": {"a": 6.297, "b": 10.908, "c": 6.337, "beta": 108.15}, "sites": [["Rh", "4g", 0, 0.1666, 0], ["Br", "4i", 0.2235, 0, 0.2348], ["Br", "8j", 0.2472, 0.3254, 0.2325]], "relaxed_in": "r²SCAN+rVV10", "starting_structure": "a calculated one from the Materials Project"}, "values": {"r²SCAN_gap_without_the_coupling_eV": 1.43, "r²SCAN_gap_with_the_coupling_eV": 1.42, "valence_top_at": "zone-boundary point k = (0, 1, 0)", "conduction_bottom_at": "near k = (0.17, 1, 0.35)", "valence_spin_splitting_meV": 0, "valence_spin_splitting_coefficient_α_eV_Å": 0, "conduction_spin_splitting_meV": 0, "conduction_spin_splitting_coefficient_α_eV_Å": 0}, "ground_state": {"method": "r²SCAN+rVV10", "program": "dft", "energy_above_hull_meV_per_atom": 0, "magnetic_order": "none"}, "notes_on_the_results": {"notes": ["Without the coupling, neither edge is a threefold level that lies clear of the other bands, so no split-off energy is given."]}, "run_times": {"this_property": ["r²SCAN single point, 2 runs (8 atoms): 6 s (45 k-points) and 14 s (192 k-points) on 4 vCPUs (AMD EPYC).", "r²SCAN single point with band energies, 3 runs (8 atoms, 45 k-points): from 7 s (bands at 17 k-points) to 16 s (bands at 119 k-points) on 4 vCPUs (AMD EPYC), summing to 32 s.", "r²SCAN+SOC single point with band energies (8 atoms, 45 k-points, with a search for the band edges over many further k-points): 10 s on 16 vCPUs (AMD EPYC).", "Together these used 6.1 vCPU-minutes."]}}